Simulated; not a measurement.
{"property": "capture of carriers at a defect's level", "host": "α-quartz SiO₂", "formula": "SiO2", "space_group": "P3_221", "defect": "Hf on a site of Si next to N on a site of O", "symbol": "Hf_Si–N_O", "level": "(+3/+2)", "method": "Every value is calculated by DFT, and not measured, in our plane-wave PAW DFT code. Each is under its method's name: the screened hybrid HSE06; DD-r²SCAN, which is r²SCAN with a share of 1/ε∞ = 0.417 of unscreened exact exchange; the middle-range hybrid HISS; or plain r²SCAN, whose gap is too narrow. The cell has 144 sites, on r²SCAN's lattice, with one mean-value k-point and smooth cutoffs centred on 510 eV (HSE06 and HISS) and 540 eV (DD-r²SCAN and r²SCAN). Each charge's start came from a search of many sites, shapes and spins in r²SCAN and HSE06, on an earlier build. HSE06 relaxed those starts. To find two states that a downhill path joins, one charge's structure is then given the other charge and relaxed. Each method relaxed both states at those spins, and followed each along the line through the minima, with closed shells kept unpolarised. Lower electronic states were searched for at both minima's structures, and not at the other points. The points take a looser SCF tolerance than the default, which moved a test's energy by under 0.2 meV. Where the carrier leaves its orbital on the defect, the difference of the two curves is extended as a straight line. Levels have Kumagai and Oba's correction (Phys. Rev. B 89, 195205), and count from that method's own band edges. The ions beyond the cell are added, as a second vibration that a point charge displaces, to the relaxation energies, Huang–Rhys factors, light, barriers and cross-sections. Cross-sections follow Alkauskas, Yan and Van de Walle (Phys. Rev. B 90, 075202), on each method's anharmonic curves. All take HSE06's electron–phonon coupling with the bands within 26 meV of the edge, uncorrected for the cell's charge, and a point charge's Sommerfeld factor at HSE06's harmonic mean mass. That analysis is by our own code. There is no spin–orbit coupling, dispersion term, vibrational entropy or narrowing of the gap by vibrations.", "lab_check": {"result": "This kind missed most of the marks that were set before it was compared with measurements. Only its levels passed. The figures are HSE06's, mostly for Si, Ge and GaN, and no gate oxide or silicon nitride was checked.", "levels": "Passed in HSE06 and DD-r²SCAN, and missed in the other two. 55 of 57 were found, and missed by 0.13 eV on average (10% of the gap), and by up to 0.67. DD-r²SCAN's missed by 0.13, HISS's by 0.18 and r²SCAN's by 0.28. Differences within a host missed by 0.14 eV, which is 90% of their mean size, though those over 0.2 eV had the right sign in 93% of pairs. The only three in oxides (Ga₂O₃ and ZnO) were all about 0.4 eV too shallow (34 to 71% of their depth). HSE06's gaps of GaN and AlN are 8% too narrow, and the other hybrids' 5 to 16% too wide. Oxides' gaps may be further off.", "relaxation_energies": "Missed. 20 were too large by 0.17 eV on average (53% of the measured mean), as an offset and not a factor, and the other hybrids' were larger still. In GaN about 0.07 eV of that comes from how the measured ones are defined. Changes within a host were good to 28%, and those over 0.1 eV had the right sign in 96% of pairs. Ten phonon energies were 37% too low, largely as they leave out the ions beyond the cell.", "light": "Missed. All 16 energies were too low, by 0.45 eV on average (17%; DD-r²SCAN's missed by 12% and HISS's by 11%) and by up to 1.3 in ZnO, though changes over 0.2 eV within a host all had the right sign. Ten widths in GaN were within 11% on average, but their order was unreliable.", "cross_sections": "Missed badly. 30 of 44 got a value. The 16 that release under three times their relaxation energy were off by a median factor of 10, and by up to 10⁵. The other 14 were off by a median factor of about 6,000, and by up to 10¹⁰ or more, nearly all too low, as were all 7 at attractive centres.", "barriers": "Missed. The cross-sections' own had a value for only 11, which missed by 0.02 eV on average, or as much as their size. Of the 16 classical barriers on the curves, 8 were under 0.1 eV, and the rest were 0.12 to 2.3 eV. So a high barrier or a small cross-section here doesn't show that the real capture is slow."}, "known_error": "A random sample, of 69 levels of 25 defects, was repeated in HSE06 in a cell about twice as large, at one k-point. In gaps over 2 eV the levels moved by 0.3% of the gap on average, the relaxation energies by 1.5% of their mean and the barriers by 5% of theirs. In narrower gaps those were 1.3%, 7% and 27%, the last mostly in a few cases. Cross-sections typically moved under twofold, but at worst by over 10⁵ (in Ge). By the later, fuller set of those repeats, about one in nine distances between the minima, and one in seven Huang–Rhys factors, moved by 10% or more. Searching 26 crossings in all coordinates changed their barriers by about 20% of their mean, and lowered 5 by over 0.1 eV. In a small cell, VASP's HSE06 repeated 172 sums of the two relaxation energies to 0.3% of their mean in the wider gaps, and to 0.5% in the narrower. In one more it ended in another electronic state, and was 55% higher. A barrier that rests on an extended curve is rough. Searching 61 defects again, with three times the random moves, found a lower state at 7 of their 183 stable charges (4%).", "definitions": "Q is the mass-weighted distance along the straight line from the higher charge's minimum (x = 0) to the lower's (x = 1). A charge's relaxation energy is its energy at the other's structure above its own minimum. Its phonon energy is from the cell's curvature along Q about that minimum, and its Huang–Rhys factor counts the phonons in its relaxation. A barrier on the curves is the least classical energy at which the two states meet, with the carrier at its band's edge. Tunnelling or a crossing off the line can make a real activation energy far lower, and a repulsive centre's field adds to it. Marcus's is (released − λ)²/4λ, for the mean relaxation energy λ, where the two are within twofold. A capture is inverted if it releases more than the final charge's relaxation energy. Light's energies are vertical ones, between the level and that band's edge. They're given where they lie in the gap and both charges keep the carrier on the defect, and don't show that it glows. A width is at half height, for a Gaussian. It takes one vibration along the line for all those in the cell, and so is narrower than they would give wherever soft and stiff ones both take part. A cross-section is for direct capture by many phonons alone, into one final structure, and is the coefficient over √(3kT/m), with the density-of-states mass. It leaves out capture through excited or hydrogen-like states, other vibrations, Auger capture and light, so a real one can be far larger. The carrier is taken to be in its band, though many oxides trap holes by themselves. A host's atom between the sites, with an empty site beside it, has sometimes just swung aside by about 1 Å, with its bonds whole. A small v is a vacancy.", "notes_with_values_in_HSE06_unless_they_name_another_method": ["Some of these results are doubtful; see the notes after them."], "band_gap_eV": {"HSE06": 7.82, "DD-r²SCAN": 10.58, "HISS": 8.97, "r²SCAN": 6.61}, "level_above_valence_band_eV": {"HSE06": 1.1, "DD-r²SCAN": 2.57, "HISS": 1.72, "r²SCAN": 0.21}, "distance_between_the_minima_u½Å": {"HSE06": 9.58, "DD-r²SCAN": 10.09, "HISS": 10.08, "r²SCAN": 9.46}, "longest_move_of_an_atom_Å": {"HSE06": 0.65, "DD-r²SCAN": 0.68, "HISS": 0.64, "r²SCAN": 0.72}, "part_of_each_relaxation_energy_from_ions_beyond_the_cell_eV": 0.33, "states": [{"charge": 3, "net_spin_μB": 0, "structure_in_HSE06": "One O lies between the sites, with 1 N at 1.19 Å, 1 Si at 2.58 Å, 7 O at 2.74 to 3.23 Å and 1 Hf at 3.08 Å. One Hf lies between the sites, with 6 O at 1.88 to 2.61 Å and 1 N at 2.41 Å. One N lies 0.34 Å from a 2-fold site of O, with 1 O at 1.19 Å, 1 Si at 1.87 Å and 1 Hf at 2.41 Å. A 4-fold site of Si is empty, 1.45 Å from the O, 1.86 Å from the Hf and 1.45 Å from the N. A 2-fold site of O is empty, 1.84 Å from the O, 3.33 Å from the Hf and 2.66 Å from the N. The two empty sites are 1.62 Å apart.", "relaxation_is_a_rough_one_from_an_extended_curve_in": "r²SCAN", "relaxation_energy_eV": {"HSE06": 2.23, "DD-r²SCAN": 2.45, "HISS": 2.42, "r²SCAN": 1.88}, "phonon_energy_meV": {"HSE06": 21, "DD-r²SCAN": 21, "HISS": 21, "r²SCAN": 22}, "Huang_Rhys_factor": {"HSE06": 94.0, "DD-r²SCAN": 100.0, "HISS": 100.0, "r²SCAN": 74.0}}, {"charge": 2, "net_spin_μB": 1, "structure_in_HSE06": "One O lies 0.87 Å from a 4-fold site of Si, with 1 N at 1.30 Å, 1 Hf at 2.15 Å, 2 Si at 2.72 to 3.48 Å and 6 O at 2.74 to 3.49 Å. One Hf lies between the sites, with 5 O at 1.89 to 2.40 Å and 1 N at 2.06 Å. One N lies 0.36 Å from a 2-fold site of O, with 1 O at 1.30 Å, 1 Si at 1.74 Å and 1 Hf at 2.06 Å. A 2-fold site of O is empty, 1.57 Å from the O, 3.03 Å from the Hf and 2.87 Å from the N.", "relaxation_energy_eV": {"HSE06": 2.24, "DD-r²SCAN": 2.45, "HISS": 2.38, "r²SCAN": 2.11}, "phonon_energy_meV": {"HSE06": 28, "DD-r²SCAN": 28, "HISS": 28, "r²SCAN": 28}, "Huang_Rhys_factor": {"HSE06": 71.0, "DD-r²SCAN": 78.0, "HISS": 76.0, "r²SCAN": 67.0}}], "electron_capture": {"reaction": "Hf_Si–N_O(+3) + e⁻ → Hf_Si–N_O(+2)", "centre": "attractive", "energy_released_eV": {"HSE06": 6.72, "DD-r²SCAN": 8.02, "HISS": 7.26, "r²SCAN": 6.4}, "barrier_on_the_curves_eV": {"HSE06": "not found, as the level stops moving", "DD-r²SCAN": "not found, as the level stops moving", "HISS": "not found, as the level stops moving", "r²SCAN": "not found, as the level stops moving"}, "Marcus's_barrier_eV": {"HSE06": 2.24, "DD-r²SCAN": "over 2.5", "HISS": 2.46, "r²SCAN": 2.43}, "emitted_light_eV": {"HSE06": 4.48, "DD-r²SCAN": 5.56, "HISS": 4.88, "r²SCAN": 4.28}, "its_width_at_0_K_eV": {"HSE06": 0.5, "DD-r²SCAN": 0.5, "HISS": 0.5, "r²SCAN": 0.49}, "absorbed_light_that_frees_the_carrier_eV": {"DD-r²SCAN": 10.46}, "no_cross_section": "The curves give none."}, "hole_capture": {"reaction": "Hf_Si–N_O(+2) + h⁺ → Hf_Si–N_O(+3)", "centre": "repulsive", "energy_released_eV": {"HSE06": 1.1, "DD-r²SCAN": 2.57, "HISS": 1.72, "r²SCAN": 0.21}, "barrier_on_the_curves_eV": {"DD-r²SCAN": 0.0}, "Marcus's_barrier_eV": {"HSE06": 0.14, "DD-r²SCAN": 0.0, "HISS": 0.05, "r²SCAN": 0.4}, "emitted_light_eV": {"DD-r²SCAN": 0.12}, "absorbed_light_that_frees_the_carrier_eV": {"HSE06": 3.35, "DD-r²SCAN": 5.02, "HISS": 4.09, "r²SCAN": 2.32}, "doubts_on_the_cross_section": "In HSE06 and HISS the curves cross close to the minimum at which the coupling was taken, where a coupling that is linear in the move vanishes, so the cross-section may be off tenfold or more, mostly by being too small. A point charge overstates the repulsion of so heavy or weakly screened a carrier.", "direct_multiphonon_cross_section_at_300_K_cm²": {"HSE06": "under 1e-24", "HISS": "under 1e-24", "r²SCAN": "under 1e-24"}, "in_HSE06": {"coupling_eV_per_u½Å": 0.0076, "coupling_taken_at": "Hf_Si–N_O(+2)", "Sommerfeld_factor_at_300_K": 9.7e-17}}, "agreement_between_methods": {"the_level_lies": {"in the gap's lower half": "HSE06, DD-r²SCAN, HISS and r²SCAN"}, "the_electron's_capture_is": {"inverted": "HSE06, DD-r²SCAN, HISS and r²SCAN"}, "the_hole's_capture_is": {"not inverted": "HSE06, HISS and r²SCAN", "inverted": "DD-r²SCAN"}, "range_of_λ_among_the_hybrids_as_percent_of_its_mean": 9}, "atoms_in_HSE06": {"orbital_that_takes_the_carrier": "By Löwdin's projections at x = 0.5 and one k-point, which can make like atoms differ, it has 45% on N1 (mostly p) and 43% on O1 (mostly p), and 0% on the half of the atoms that is furthest from the defect.", "bonds_and_near_distances_that_change_most_Å_from_+3_to_+2": ["O1–Hf1 3.077 → 2.154", "O5–Hf1 2.518 → 3.420", "O6–Hf1 2.613 → 3.353", "Hf1–N1 2.405 → 2.063", "O4–Hf1 2.239 → 2.396", "Si1–N1 1.868 → 1.740"], "columns": "atom | place at x = 0, in Å from the defect's middle | move to x = 1, in Å | moments at x = 0 and 1, in μB | Bader charges likewise", "nearest_atoms": ["O1 | -0.61 -0.94 -0.28 | 0.41 0.39 0.32 | 0.00 0.46 | -0.37 -0.56", "Hf1 | 1.06 1.64 -0.48 | -0.07 -0.46 0.02 | 0.00 0.02 | 2.72 2.66", "N1 | 0.36 -0.63 -0.90 | 0.07 -0.08 -0.20 | 0.00 0.43 | -0.36 -0.83", "O2 | 1.73 0.65 0.97 | 0.12 0.21 0.22 | 0.00 0.00 | -1.43 -1.47", "Si1 | 1.25 -2.09 -1.64 | -0.05 -0.07 -0.02 | 0.00 0.05 | 3.29 3.31", "O3 | -0.83 1.79 -0.21 | 0.17 0.35 -0.18 | 0.00 0.00 | -1.45 -1.49", "O4 | 2.62 3.17 -0.92 | -0.16 -0.14 0.16 | 0.00 0.00 | -1.64 -1.66", "O5 | 1.27 3.65 1.02 | 0.20 0.35 0.40 | 0.00 0.00 | -1.65 -1.67", "O6 | -0.26 2.84 -2.39 | -0.35 0.06 -0.46 | 0.00 0.00 | -1.67 -1.68"]}, "curves_in_HSE06": {"columns": "x | Q in u½Å | the cell's energy in eV above its own minimum, of Hf_Si–N_O(+3) | of Hf_Si–N_O(+2). Brackets mark a point that the curve leaves out, as one charge's electrons are changing their state there or before it, and a dash one that wasn't obtained.", "points": ["-0.58 | -5.55 | 2.637 | 5.224", "-0.45 | -4.29 | 1.430 | 3.919", "-0.31 | -3.00 | 0.627 | 2.993", "-0.20 | -1.93 | 0.237 | 2.471", "0.00 | 0.00 | 0.000 | 1.911", "0.17 | 1.60 | 0.107 | 1.645", "0.33 | 3.19 | 0.341 | 1.392", "0.50 | 4.79 | 0.609 | 1.048", "0.67 | 6.38 | 0.897 | 0.609", "0.83 | 7.98 | 1.284 | 0.192", "1.00 | 9.58 | 1.900 | 0.000", "1.15 | 11.02 | 2.746 | 0.223", "1.24 | 11.89 | 3.433 | 0.626", "1.35 | 12.91 | (4.461) | 1.429", "1.45 | 13.92 | (5.760) | 2.631"]}, "host_crystal": {"primitive_cell_Å": ["4.9192 0.0000 0.0000", "-2.4596 4.2602 0.0000", "0.0000 0.0000 5.4160"], "supercell_matrix": [[-2, 1, 0], [-2, -3, 0], [2, 1, 2]], "nearest_image_Å": 13, "means_over_directions_in_r²SCAN": {"optical_permittivity": 2.4, "static_permittivity": 4.5, "mean_longitudinal_optical_phonon_meV": 124}, "masses_of_one_band_and_valley_in_HSE06": {"electron": {"density_of_states": 0.49, "harmonic_mean": 0.49}, "hole": {"density_of_states": 4.2, "harmonic_mean": 3.0}}}, "notes_on_the_results": {"notes_with_values_in_HSE06_unless_they_name_another_method": ["In Hf_Si–N_O(+3), Hf has left its site.", "The search for starts, in HSE06 or r²SCAN, met a state well under its own lowest Hf_Si–N_O(+3), at this charge or another, in which the host had rearranged further or another defect had formed. That state wasn't taken as a start.", "At its own structure Hf_Si–N_O(+3) has a lower electronic state than the one whose values are given: by 0.04 eV in HSE06 (net spin 0 μB), 0.11 eV in DD-r²SCAN (net spin 0 μB), 0.05 eV in HISS (net spin 0 μB) and 0.06 eV in r²SCAN (net spin 0 μB).", "At the other charge's structure Hf_Si–N_O(+3) has a lower electronic state than the one whose values are given: by 0.13 eV in DD-r²SCAN (net spin 0 μB) and 0.06 eV in HISS (net spin 0 μB).", "This Hf_Si–N_O(+2) lies 0.86 eV above the lowest that was found at that charge, and so is metastable. The level between the two charges' lowest states is at 0.24 eV from the valence band's edge.", "In Hf_Si–N_O(+2), Hf has left its site.", "In HSE06, DD-r²SCAN, HISS and r²SCAN the charge correction of Hf_Si–N_O(+3) is large or fits poorly, so the level is less sure.", "In HSE06, DD-r²SCAN, HISS and r²SCAN the level stops moving along the line before it reaches the conduction band. An excited state, which an extended curve may follow, or other motions could still take it there, so this doesn't show that electrons are captured slowly.", "In HSE06, DD-r²SCAN, HISS and r²SCAN an atom moves by over 0.6 Å, so one straight vibration describes the change only roughly.", "A level that involves a strongly relaxed state can depend on the cell. "]}, "run_times": ["HSE06 relaxation and search for lower electronic states in our DFT code, 4 runs (144 atoms): 25 to 197 s each on one H100.", "HSE06 in our DFT code: both charges' relaxations, the points of both curves, and the searches for lower electronic states (144 atoms): 393 s on one H100.", "HSE06 relaxation of the perfect supercell, and band edges in the primitive cell, in our DFT code (144 atoms): 15 s on one H200.", "HSE06 electron–phonon couplings with the band edges in our DFT code (144 atoms): 110 s on one H100.", "DD-r²SCAN in our DFT code: both charges' relaxations, the points of both curves, and the searches for lower electronic states (144 atoms): 485 s on one H100.", "DD-r²SCAN relaxation of the perfect supercell, and band edges in the primitive cell, in our DFT code (144 atoms): 14 s on one H200.", "HISS in our DFT code: both charges' relaxations, the points of both curves, and the searches for lower electronic states (144 atoms): 425 s on one H100.", "HISS relaxation of the perfect supercell, and band edges in the primitive cell, in our DFT code (144 atoms): 24 s on one H200.", "r²SCAN in our DFT code: both charges' relaxations, the points of both curves, and the searches for lower electronic states (144 atoms): 1,241 s on 32 vCPUs (AMD EPYC 9755).", "r²SCAN relaxation of the perfect supercell, and band edges in the primitive cell, in our DFT code (144 atoms): 10 s on 32 vCPUs (AMD EPYC)."]}